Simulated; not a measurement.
{"formula": "CdPuO4", "space_group": "Cmmm", "property": "relaxed structure and formation energy", "method": {"name": "r²SCAN+U (U = 1 eV on Pu)", "program": "dft", "known_error": "On 18 oxides and halides of Np and Pu in our tests, each left out of the fit of its elements' energies, it missed measured formation enthalpies by 0.04 eV per atom on average, but, partly against estimated enthalpies, it put some halides 0.05 to 0.27 too low."}, "notes": ["A learned potential took the relaxation's first steps, and DFT finished it. No distortion of lower symmetry was looked for, except any that an order of spins or orbitals brings, so the crystal may be unstable against one.", "The values with spin–orbit coupling rest on a further run, with no atom moved and the spins started along c. All the others leave it out.", "The hull is built from a list of measured and predicted phases of these elements, in the same method. Most of those were relaxed by a learned potential and then loosely by DFT, which in a few left the potential's cell as it was.", "The energies of the metals with a U, and of O₂, F₂ and Cl₂, each have a shift that is fitted to measured formation enthalpies.", "The density takes Pu's mass number as 244.", "A label such as O1 counts that element's sites, in the structure's order.", "The formation energy is relative to hcp Cd, Pu's fitted energy and O₂'s fitted energy.", "Our list of phases has no other structure of this formula, so none was compared.", "The moments on plutonium are the spins alone, without the orbital moment, which opposes the spin and is usually as large or larger. The real moments on plutonium, and their order, may be quite different, or they may vanish.", "Plutonium has no stable isotope, so this crystal is radioactive.", "Its gap is called direct or indirect in the zone of the magnetic cell, which is twice as large as the crystal's primitive cell and folds its bands.", "The formation energy isn't corrected for spin–orbit coupling.", "In our tests on NpO₂ and PuO₂, the gap in r²SCAN+U was 0.9 to 1.4 eV too narrow (against the measured gaps in McCleskey et al., J. Appl. Phys. 113, 013515, 2013).", "r²SCAN+U can choose the wrong magnetic order, or give one to a crystal that really has none."], "caution": "Some of these results are doubtful; see the notes after them.", "structure": {"cell": {"a": 6.846, "b": 6.97, "c": 3.515}, "sites": [["Cd", "2a", 0, 0, 0], ["Pu", "2c", 0.5, 0, 0.5], ["O", "4h", 0.2237, 0, 0.5], ["O", "4i", 0, 0.3148, 0]], "relaxed_in": "r²SCAN+U (U = 1 eV on Pu)", "before_relaxation": {"source": "a calculated one, made by putting other elements into a structure from the Materials Project or the Crystallography Open Database and relaxing it with the learned potential PET-OMat", "space_group": "Cmmm", "cell": {"a": 6.991, "b": 7.138, "c": 3.478}, "sites": [["Cd", "2a", 0, 0, 0], ["Pu", "2c", 0.5, 0, 0.5], ["O", "4h", 0.223, 0, 0.5], ["O", "4i", 0, 0.319, 0]]}}, "values": {"formation_energy_eV_per_atom": -2.184, "energy_above_hull_meV_per_atom": 65, "band_gap_eV": 1.17, "gap_is_direct": false, "least_direct_gap_eV": 1.21, "density_g_per_cm3": 8.33, "volume_Å3_per_atom": 13.98, "magnetic_order": "antiferromagnetic", "kind_of_order_is_decided_in_this_method": true, "net_moment_μB_per_formula_unit": 0.0, "band_gap_with_spin_orbit_eV": 1.11, "dimensions_of_bonding": 3, "is_polar": false, "nearest_neighbours_Å": {"Pu–O": 1.89, "Cd–O": 2.19}, "neighbours": {"Cd": "6 O (2 at 2.19 and 4 at 2.33 Å) [CdO₆ octahedron, angles 82 to 98°]", "Pu": "6 O (2 at 1.89 and 4 at 2.18 Å, the nearest two 180° apart) [PuO₆ octahedron, uneven bonds, angles 73 to 107°]", "O1": "1 Pu at 1.89 Å and 2 Cd at 2.33 Å", "O2": "2 Pu at 2.18 Å and 1 Cd at 2.19 Å"}, "shortest_distances_of_other_pairs_Å": {"Cd–Cd": 3.51, "Pu–Pu": 3.51, "Cd–Pu": 3.85}, "lowest_mixture_of_other_formulas": [{"formula": "PuO2", "space_group": "Fm-3m", "share_of_atoms": 0.5, "formation_energy_eV_per_atom": -3.613, "structure_is_from": "the Materials Project"}, {"formula": "CdO", "space_group": "Fm-3m", "share_of_atoms": 0.333, "formation_energy_eV_per_atom": -1.331, "structure_is_from": "the Materials Project"}, {"formula": "O2", "share_of_atoms": 0.167}], "energy_above_that_mixture_meV_per_atom": 65}, "notes_on_the_results": {"notes": ["Through its 6 O, Cd shares edges with 2 Cd, and corners with 8 Pu. Through its 6 O, Pu shares edges with 2 Pu, and corners with 8 Cd.", "The relaxed crystal is itself among the listed phases, one built by analogy with a form of CdUO₄.", "An order of the f orbitals strains the crystal by up to 0.6% and shifts atoms by up to 0.07 Å, which is averaged out in the structure that is given.", "Occupations of the f shells' natural orbitals, out of 1 for each spin, with U = 1 eV on Pu: Pu, majority 0.99, 0.96, 0.59, 0.35, 0.34, 0.23, 0.19 and minority 0.41, 0.24, 0.21, 0.15, 0.11, 0.07, 0.01. These 5f orbitals are found without spin–orbit coupling, which would mix them, so the real states are combinations of them.", "The electrons with a U may settle in several states, and this is the lowest that a search found in this cell. The orbitals with a U have less symmetry than the starting structure, and the atoms were free to follow."]}, "run_times": {"relaxation_and_ground_state": ["r²SCAN+U single point, 30 runs: from 14 s (6 atoms, 120 k-points, light settings) to 67 s (6 atoms, 120 k-points, spin-polarised) on 4 vCPUs (Intel Xeon), summing to 15 min.", "r²SCAN+U single point (12 atoms, 224 k-points, spin-polarised): 24 s on 16 vCPUs (Intel Xeon).", "r²SCAN+U search for the lowest filling of the orbitals, 3 runs (spin-polarised, light settings): from 9 s (6 atoms, 36 k-points) to 41 s (6 atoms, 45 k-points) on 4 vCPUs, summing to 67 s.", "r²SCAN+U relaxation, 3 runs (6 atoms, 120 k-points, spin-polarised): from 72 s (3 steps) to 3.2 min (11 steps) on 4 vCPUs (Intel Xeon), summing to 6.3 min.", "r²SCAN+U relaxation (6 atoms, 448 k-points, spin-polarised, 2 steps): 39 s on 16 vCPUs (Intel Xeon).", "r²SCAN+U single point with band energies, 3 runs (12 atoms, 224 k-points, spin-polarised): from 45 s (bands at 62 k-points) to 60 s (bands at 112 k-points) on 16 vCPUs (Intel Xeon), summing to 2.6 min.", "r²SCAN+U single point with band energies (12 atoms, 32 k-points, bands at 17 k-points, spin-polarised): 48 s on 4 vCPUs (Intel Xeon).", "r²SCAN+U+SOC single point with band energies (12 atoms, 32 k-points, bands at 17 k-points): 95 s on 16 vCPUs (Intel Xeon).", "Together these used 3.0 vCPU-hours."]}}